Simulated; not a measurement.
{"formula": "DyErAg2Te4", "space_group": "Cmm2", "property": "refractive index and optical absorption", "method": {"name": "r²SCAN+rVV10 by independent particles, moved to HSE06's gap, without excitons, local fields, phonons or spin–orbit coupling", "program": "our DFT code", "known_error": "We have no test with 4f electrons held in the core, and in our tests on 54 other crystals with direct gaps over 1.2 eV, it missed the refractive index measured below the gap by 3% on average."}, "notes": ["If p, d or f levels of Te form a band edge, spin–orbit coupling mixes them, which can brighten a weak or forbidden transition, though not one that parity forbids, and can shrink the spread between polarisations. The 4f electrons of Dy and Er are held in the core, so every transition from or to them is missing, and the real crystal can absorb light below these onsets.", "The onsets share the error of HSE06's gap. In our tests on 80 compounds of Cu or Ag, HSE06 missed the measured gap by 0.35 eV on average, and was usually too narrow.", "Coordinates of k are in the reciprocal axes of the conventional cell.", "The remaining notes are on the crystal's structure and ground state.", "Dy and Er are calculated as trivalent, with their 4f electrons held in the core, so those moments and levels are left out. Their PAW files are pslibrary's, regenerated with an added f projector that was set by agreement with VASP.", "r²SCAN+rVV10 puts Cu's and Ag's filled d levels too high, so such a compound's gap is typically 0.6 to 1.1 eV too narrow, and can close.", "The ground state's values with spin–orbit coupling are our DFT code's without it, plus the changes that VASP finds in r²SCAN, since our DFT code can't add it with our PAW files that hold 4f electrons in the core."], "caution": "Some of these results are doubtful; see the notes after them.", "structure": {"cell": {"a": 10.001, "b": 10.006, "c": 4.604}, "sites": [["Ag", "4c", 0.25, 0.25, 0], ["Dy", "2a", 0, 0, 0.1942], ["Er", "2b", 0, 0.5, 0.8024], ["Te", "4d", 0.2985, 0, 0.289], ["Te", "4e", 0, 0.204, 0.708]], "relaxed_in": "r²SCAN+rVV10", "starting_structure": "a calculated one from the Open Quantum Materials Database"}, "values": {"refractive_index_at_long_wavelengths": 3.09, "electronic_permittivity": 9.54, "refractive_index_at_589_nm": 3.76, "refractive_index_at_589_nm_by_polarisation": {"along a": 3.78, "along b": 3.78, "along c": 3.71}, "birefringence_at_long_wavelengths": 0.087, "birefringence_at_589_nm": 0.078, "abbe_number": null, "onset_of_direct_absorption_at_1_per_μm_eV": 1.92, "onset_above_band_gap_eV": 0.51, "onset_of_direct_absorption_at_10_per_μm_eV": 2.54, "direct_absorption_at_589_nm_per_μm": 2.8, "efficiency_of_an_ideal_solar_cell_0.5_μm_thick_by_direct_absorption_percent": 19.4}, "ground_state": {"method": "r²SCAN+rVV10", "program": "our DFT code", "energy_above_hull_meV_per_atom": 0, "magnetic_order_without_4f_moments": "none"}, "notes_on_the_results": {"notes": ["Every transition is moved up by 0.36 eV, which makes the least direct gap 1.45 eV, as in HSE06. The band gap in HSE06 is 1.41 eV, and without phonons nothing is absorbed between the two.", "The transition across r²SCAN+rVV10's least direct gap, at a point near k = (0, 0, 0.03), is forbidden or nearly so: its Kane energy 2|p|²/m is under 0.01 eV. The first transition at that point whose mean Kane energy is 1 eV or more lies 0.53 eV higher.", "Direct absorption that is under 1 per μm, but can still matter in a thick piece, begins at the least direct gap of 1.45 eV.", "Some polarisation reaches 1 per μm at 1.80 eV, and at 2.09 eV all of them do, a spread of 0.29 eV. By axis, it is first reached at 2.09 eV along a, 2.04 eV along b and 1.80 eV along c.", "Up to 8 eV, the mean ε₂, smoothed by 0.1 eV, has peaks of 14 at 2.8 eV and 13 at 3.5 eV.", "Light of 589 nm lies above the direct gap, so the index there is the real part of a complex one, which we haven't tested and which can change fast with the wavelength. The mean index rises by 1.3977 from 656 to 486 nm, for an Abbe number of 2.0, which doesn't count, since the crystal absorbs at or near those wavelengths.", "Sunlight (AM1.5G) offers 32.6 mA/cm² above the band gap of 1.41 eV, of which a film 500 nm thick on a mirror, with no reflection at its front, absorbs 19.2. With only the radiative loss of a perfect absorber with that gap, a film's efficiency would be 19.4%.", "Spin–orbit coupling, which is left out, narrows the least direct gap by an estimated 0.07 eV, and may move the onsets by as much."]}, "run_times": {"this_property": ["Our DFT code, HSE06 single point with band energies (8 atoms, 64 k-points, bands at 3 k-points): 2.7 min on 16 vCPUs (Intel Xeon).", "Our DFT code, r²SCAN+rVV10 single point with independent-particle optics (8 atoms, 64 k-points, 114 bands, k·p interpolation between the k-points): 2.6 min on 4 vCPUs (Intel Xeon).", "Our DFT code, r²SCAN+rVV10 single point with independent-particle optics (8 atoms, 64 k-points, 1 k-point for the optics, 24 empty bands): 47 s on 4 vCPUs (Intel Xeon).", "Together these used 57 vCPU-minutes."]}}